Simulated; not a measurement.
{"formula": "LaYTe3", "space_group": "Cmcm", "property": "point defect", "of": {"defect": "Mg on Y's site"}, "method": {"name": "r²SCAN+rVV10 supercell at one k-point, searched from several starting structures in PBEsol, corrected for its size, and set against HSE06's band edges", "program": "VASP 6.6.1, with our DFT code for the band edges and the permittivity, and pydefect 0.10.1 for the correction", "known_error": "Twenty-four acceptors' levels were 0.26 eV from measured ones on average, and mostly too deep; formation energies were 0.5 eV off for Schottky and Frenkel pairs, nearly all in halides, and a like calculation of neutral oxygen vacancies was 0.8 eV off."}, "notes": ["Charges from +1 to −1 were calculated, in a supercell of 50 atoms whose images lie 10.9 Å apart. There, at one mean-value k-point, away from Γ, VASP relaxed eight defect structures with PBEsol, and then, with r²SCAN+rVV10, the best at each charge that the defect held. A relaxation stops, often at its first step in the second functional, once it is predicted to gain under 4 meV more in the first or 8 meV in the second, and that gain is counted. One that runs out of steps may have up to 50 meV left. The size correction (after Kumagai and Oba) uses a static permittivity of 17 to 20 by axis.", "Only the nearest neighbours are listed, so longer bonds may be left out.", "The remaining notes are on the crystal's structure and ground state.", "With spin–orbit coupling a gap in r²SCAN+rVV10 is usually too narrow, so it needn't be nearer the real one than the gap without."], "caution": "Some of these results are doubtful; see the notes after them.", "values": {"host_band_gap_eV": 0.57, "stable_charges": [0, -1], "transition_levels": [{"charges": "0/-1", "above_valence_band_eV": 0.02, "below_conduction_band_eV": 0.55, "kind": "shallow acceptor"}], "formation_energy_with_fermi_level_at_valence_band_top_eV": {"0": 0.65, "-1": 0.66}, "formation_energy_with_fermi_level_in_mid_gap_eV": 0.38, "growth_for_these_energies": {"favours_the_defect": "most", "chemical_potentials_from_elements_at_0_K_eV": {"Mg": -1.62, "Y": -3.56}, "in_equilibrium_with": ["solid Y₂Te₃ from the Materials Project", "solid La₃YTe₆ (structure by analogy)", "solid La₆Te₁₁ from our own calculations", "solid MgTe from the Materials Project"]}}, "structure": {"cell": {"a": 4.362, "b": 14.216, "c": 10.85}, "sites": [["La", "4c", 0, 0.25, 0.25], ["Y", "4a", 0, 0, 0], ["Te", "4c", 0, 0.9134, 0.25], ["Te", "8f", 0, 0.3549, 0.562]], "relaxed_in": "r²SCAN+rVV10", "starting_structure": "a calculated one from the Alexandria database"}, "ground_state": {"method": "r²SCAN+rVV10", "program": "our DFT code", "energy_above_hull_meV_per_atom": 5, "magnetic_order": "none"}, "notes_on_the_results": {"notes": ["Aligned by the mean electrostatic potential, HSE06's valence-band top lies 0.19 eV below r²SCAN+rVV10's, and its conduction-band bottom 0.07 eV above r²SCAN+rVV10's, whose gap is 0.31 eV with the supercell's settings. These values leave out spin–orbit coupling, which narrows the ground state's gap by 0.17 eV. Unless it is said below, a deep level stays put while those edges move, so its depth changes by that edge's shift.", "The level (0/−1) is shallow: no deeper state of its hole was found by a search that began in PBEsol, and a hydrogen-like model with a calculated band mass of 0.44 free-electron masses binds it by roughly 0.017 eV.", "At a charge of −1, it has 6 Te at 2.86 to 3.08 Å, where Y had 6 Te at 2.98 to 3.08 Å.", "These energies put the crystal 5 meV per atom above its competing phases of other formulas, which is within the functional's error, so it is taken as level with them, which narrows the chemical potentials' range or fixes them.", "Much of the conduction-band bottom lies on La, whose 4f levels r²SCAN+rVV10 misplaces, so the defect's levels are less sure than usual.", "The remaining notes are on the crystal's structure and ground state.", "In r²SCAN+rVV10, a gap as narrow as this crystal's is often half the real one, or less."]}, "run_times": {"this_property": ["Our DFT code, r²SCAN single point, 2 runs (10 atoms): 12 s (48 k-points) and 18 s (108 k-points) on 4 vCPUs (AMD EPYC).", "Our DFT code, r²SCAN single point with band energies (10 atoms, 80 k-points, bands at 102 k-points): 14 s on 16 vCPUs (AMD EPYC).", "Our DFT code, r²SCAN single point with band energies (10 atoms, 80 k-points, bands at 19 k-points): 16 s on 4 vCPUs (AMD EPYC).", "Our DFT code, HSE06 single point with band energies (10 atoms, 48 k-points, bands at 1 k-point): 4.0 min on 16 vCPUs (AMD EPYC).", "Our DFT code, r²SCAN single point with band energies (10 atoms, 81 k-points, bands at 4 k-points): 12 s on 4 vCPUs (AMD EPYC).", "Our DFT code, r²SCAN DFPT Γ-point phonons, permittivity and Born charges with their ground state (10 atoms, 108 k-points, further k-points of its own for the field's response): 1.9 min on 16 vCPUs (AMD EPYC).", "pydefect, finite-size charge corrections, 7 runs: 2 to 3 s each on 4 vCPUs (AMD EPYC), summing to 18 s.", "Its runs, timed or not, include those on the perfect crystal, and any on an element, but not those behind its hull of competing phases."]}}